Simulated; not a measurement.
{"formula": "NaCaAlF6", "space_group": "P2_1/c", "property": "orbital make-up of the electronic states", "method": {"name": "r²SCAN, with Löwdin's projections of the states", "program": "our DFT code", "known_error": "In our tests on 61 crystals, our DFT code and VASP agreed within 0.05 eV on a centre and 1 point on a share nine times in ten, but another choice of orbitals often changes a share by 10 to 60% of itself, and typically moves a centre by 0.1 eV, or by 0.3 for an early metal's d and 0.7 for a metal's p."}, "notes": ["Our DFT code projects the states on free atoms' orbitals, made orthogonal by Löwdin's method, and our own script averages over energy, so counts and shares are approximate.", "A shell's centre is the mean energy of the middle 80% of its filled states, over all its element's atoms, and its marks are the means around their 10% and 90% points. Its count includes its share of the bonds, so a formally empty shell has one too.", "What a shell has below the lowest energy that is counted, as in the 2s bands of N, O and F, is left out, so its count can be short.", "Energies are from the valence-band top, and states are counted down to −12 eV. A shell may have gaps between its marks, so its centre is a mean and needn't be a level. Weight in a distant band can pull a mark far out, and the centre too.", "The shares of the highest filled and the lowest empty state are means over any states that are degenerate with them. Those within 0.3 eV can differ, since a flatter band nearby can outweigh that state.", "The empty d shell of Ca is projected on for the shares, and not for the counts.", "The d shell of Ca is wide enough to take in part of the neighbours' states, so its weight in the filled states can be too high.", "The remaining notes are on the crystal's structure and ground state.", "A real form can lie above another if it is made at high pressure or temperature. DFT can also misrank two forms, as r²SCAN puts rutile above anatase, and hcp Co above bcc.", "The gap of a halide in r²SCAN is typically 25 to 35% too narrow, by our tests."], "caution": "Some of these results are doubtful; see the notes after them.", "values": {"filled_shells": {"Al 3p": {"electrons_per_atom": 0.5, "centre_eV": -2.77, "lower_mark_eV": -3.1, "upper_mark_eV": -1.7}, "F 2p": {"electrons_per_atom": 5.7, "centre_eV": -1.46, "lower_mark_eV": -3.1, "upper_mark_eV": -0.3}}, "shares_within_0.3_eV_of_the_valence_band_top_percent": {"F 2p": 99, "the rest": 1}, "shares_within_0.3_eV_of_the_conduction_band_bottom_percent": {"Ca 3d": 2, "F 2p": 1, "Al 3p": 1, "the rest": 96}, "shares_of_the_highest_filled_state_percent": {"F 2p": 99}, "shares_of_the_lowest_empty_state_percent": {"Ca 3d": 1, "the rest": 98}}, "structure": {"cell": {"a": 8.672, "b": 5.186, "c": 20.264, "beta": 91.94}, "sites": [["Na", "4e", 0.0273, 0.2388, 0.3183], ["Na", "4e", 0.0445, 0.2056, 0.0629], ["Ca", "4e", 0.3616, 0.2407, 0.6892], ["Ca", "4e", 0.3656, 0.1874, 0.9364], ["Al", "4e", 0.2551, 0.6888, 0.073], ["Al", "4e", 0.2554, 0.7449, 0.3205], ["F", "4e", 0.0793, 0.7224, 0.5325], ["F", "4e", 0.0924, 0.6436, 0.7747], ["F", "4e", 0.1527, 0.5533, 0.3818], ["F", "4e", 0.1581, 0.008, 0.6332], ["F", "4e", 0.2317, 0.5332, 0.6263], ["F", "4e", 0.2405, 0.02, 0.3734], ["F", "4e", 0.2553, 0.0467, 0.7722], ["F", "4e", 0.2678, 0.0979, 0.5218], ["F", "4e", 0.3754, 0.6341, 0.5171], ["F", "4e", 0.3916, 0.5949, 0.7658], ["F", "4e", 0.43, 0.6266, 0.365], ["F", "4e", 0.4338, 0.6028, 0.1167]], "relaxed_in": "r²SCAN", "starting_structure": "a calculated one from the Materials Project"}, "ground_state": {"method": "r²SCAN", "program": "our DFT code", "energy_above_hull_meV_per_atom": 6, "magnetic_order": "none"}, "notes_on_the_results": {"notes": ["The rest of the states lies in shells that aren't named, such as most elements' outer s, or in no orbital, as between the atoms. At the conduction-band bottom it is so large that the named shells are a poor description. Most metals' empty p shells aren't projected on, so their neighbours' counts and shares take in part of that weight.", "The remaining notes are on the crystal's structure and ground state.", "The crystal lies 6 meV per atom above another structure of this formula, a measured one (COD 1000417) in space group P321."]}, "run_times": {"this_property": ["Our DFT code, r²SCAN single point with density of states, 2 runs (72 atoms, 45 k-points, 231-point k-mesh for the density of states): 6.1 to 6.5 min each on 16 vCPUs (Intel Xeon).", "Of these, the runs added for the analysis of the shells (methods run: r²SCAN) used 98 vCPU-minutes.", "Of these, the runs added for the analysis of the band edges (methods run: r²SCAN) used 1.7 vCPU-hours.", "A calculation may also rest on runs that weren't added for it."]}}